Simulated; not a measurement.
{"formula": "Ba4RhSbO8", "space_group": "Cmmm", "property": "point defect", "of": {"defect": "interstitial Rh"}, "method": {"name": "r²SCAN supercell at one k-point, searched from several starting structures in PBEsol, relaxed in VASP, given its energies by single points in our DFT code, corrected for its size, and set against HSE06's band edges", "program": "VASP 6.6.1 for the supercells' structures, with our DFT code for their energies, our DFT code for the band edges and the permittivity, and pydefect 0.10.1 for the correction", "known_error": "This sort of defect wasn't checked systematically, but donors' levels deeper than 0.1 eV were 0.4 eV from measured ones on average, and anion vacancies' 0.6 eV; formation energies were 0.5 eV off for Schottky and Frenkel pairs, nearly all in halides, and a like calculation of neutral oxygen vacancies was 0.8 eV off. All those tests but the oxygen vacancies' had VASP's energies for the supercells, and not our DFT code's. The cells weren't relaxed again in our DFT code, which would usually change the energies only slightly. A capture's relaxation and emission peak are more sensitive to that."}, "notes": ["Charges from +3 to +1 were calculated, in a supercell of 84 atoms whose images lie 11.5 Å apart. There, at one mean-value k-point, away from Γ, VASP relaxed ten defect structures with PBEsol, and then, with r²SCAN, the best at each charge that the defect held. A relaxation stops, often at its first step in the second functional, once it is predicted to gain under 4 meV more in the first or 8 meV in the second, and that gain is counted. One that runs out of steps may have up to 50 meV left. The size correction (after Kumagai and Oba) uses a static permittivity of 12.8 to 15.8 by axis.", "O₂ is taken as no richer than at 1000 K and 1 bar, and all else is at 0 K."], "caution": "Some of these results are doubtful; see the notes after them.", "values": {"host_band_gap_eV": 1.84, "stable_charges": [2, 1, 0], "further_charges_may_be_stable": true, "transition_levels": [{"charges": "+2/+1", "above_valence_band_eV": 0.74, "below_conduction_band_eV": 1.11}, {"charges": "+1/0", "above_valence_band_eV": null, "below_conduction_band_eV": null}], "formation_energy_with_fermi_level_at_valence_band_top_eV": {"+2": 2.32, "+1": 3.06, "0": null}, "formation_energy_with_fermi_level_in_mid_gap_eV": 3.98, "growth_for_these_energies": {"favours_the_defect": "most", "chemical_potentials_from_elements_at_0_K_eV": {"Rh": 0.0}, "in_equilibrium_with": ["elemental Rh"]}, "opposite_growth": {"chemical_potentials_from_elements_at_0_K_eV": {"Rh": -0.91}, "in_equilibrium_with": ["solid Ba₅Sb₂O₁₀ (structure by analogy)", "solid Ba₅Rh₂O₉ (structure by analogy)", "solid Ba₉Rh₈O₂₄ from the Materials Project"], "adds_to_formation_energy_eV": 0.91}, "unpaired_electrons": {"+2": 1, "+1": null}, "capture_of_a_carrier": {"charge_before": 2, "captures": "electron", "zero_phonon_line_eV": 1.11, "relaxation_energy_eV": null, "mean_phonon_energy_meV": null, "huang_rhys_factor": null, "classical_barrier_to_nonradiative_capture_eV": null, "emission_peak_if_radiative_eV": null, "emission_width_at_300_K_eV": null}}, "structure": {"cell": {"a": 5.76, "b": 13.321, "c": 5.76}, "sites": [["Ba", "4i", 0, 0.3535, 0], ["Ba", "4j", 0, 0.144, 0.5], ["Rh", "2a", 0, 0, 0], ["Sb", "2c", 0.5, 0, 0.5], ["O", "4i", 0, 0.158, 0], ["O", "4j", 0, 0.3509, 0.5], ["O", "8o", 0.2535, 0, 0.2576]], "relaxed_in": "r²SCAN", "starting_structure": "a guess, made by putting other elements into another crystal's structure, and relaxing or resizing it with learned potentials"}, "ground_state": {"method": "r²SCAN", "program": "our DFT code", "energy_above_hull_meV_per_atom": 0, "magnetic_order": "none"}, "notes_on_the_results": {"notes": ["Aligned by the mean electrostatic potential, HSE06's valence-band top lies 0.99 eV below r²SCAN's, and its conduction-band bottom 0.44 eV above r²SCAN's, whose gap is 0.42 eV with the supercell's settings. These values leave out spin–orbit coupling, which narrows the ground state's gap by 0.02 eV. Unless it is said below, a deep level stays put while those edges move, so its depth changes by that edge's shift.", "The formation energies and levels are from single points in our DFT code with r²SCAN, at the same k-point, on the structures that VASP relaxed: the perfect cell's and the defect's at charges of +3, +2 and +1. The elements' energies are our DFT code's too, as the chemical potentials are. The structures, the spins, the orbitals that decide which states count, the band masses and the relaxation that follows a capture are VASP's. So are r²SCAN's own gap and band edges above.", "The level (+1/0) isn't settled: at a charge of 0, not every starting structure settled in the search for a distortion that traps its electron. It isn't known whether the defect can turn negative.", "At a charge of +2, with one unpaired electron and 68% of the atoms' spin on one Rh and one O, it has 3 O at 1.96 to 2.06 Å, and one Ba atom has moved 0.9 Å away from it. At a charge of +1, it has 3 O at 2.07 to 2.14 Å, and one Ba atom has moved 0.8 Å away from it.", "At a charge of +2 the defect can capture an electron from the conduction-band bottom, which frees 1.11 eV. The energy that the atoms then give to phonons is uncertain, since before they move the captured carrier may lie partly in a band, so it isn't given, and nor is what follows from it. Any error in HSE06's gap passes into these energies. Transitions within Rh's own d or f shells weren't calculated.", "Where Rh has a partly filled d or f shell, its levels are less sure, since r²SCAN misplaces such a shell. The spin isn't settled, since with two unpaired electrons the charge of +1 lies only about 0.07 eV higher than with none.", "These further numbers aren't settled. With a calculated band mass of 0.85 free-electron masses, a hydrogen-like model would bind the electron at a charge of 0 by roughly 0.053 eV.", "These numbers aren't settled, and are only for information. With the Fermi level at the valence-band top, the formation energy came out at 4.85 eV or less at a charge of 0. A bound isn't a run's energy, but that of the next charge with a weakly bound carrier added.", "With the Fermi level at the valence-band top, the formation energy is 3.88 eV at a charge of +3. By these runs that charge is never stable, and in a larger cell the defect may not keep it.", "The level (+2/+1) lies inside r²SCAN's own valence band, and would leave the gap if it moved with that edge to HSE06's. Each charge's spin was chosen at a k-point that splits degenerate levels, and in PBEsol unless another came close there, so a higher one may be the true one. Only its likeliest places were calculated, so a lower one may have been missed. Only the nearest neighbours are listed, so longer bonds may be left out.", "The remaining notes are on the crystal's structure and ground state.", "In our tests on compounds of Rh, Ir, Pd, Pt or Au with oxygen or a halogen, so narrow a gap in r²SCAN was typically 45 to 65% narrower than HSE06's, which may itself be too wide."]}, "run_times": {"this_property": ["Our DFT code, r²SCAN single point (14 atoms, 48 k-points): 5 s on 4 vCPUs (AMD EPYC).", "Our DFT code, HSE06 single point with band energies (14 atoms, 90 k-points, bands at 4 k-points): 2.3 min on 16 vCPUs (Intel Xeon).", "Our DFT code, r²SCAN single point with band energies (14 atoms, 90 k-points, bands at 4 k-points): 10 s on 4 vCPUs (AMD EPYC).", "Our DFT code, r²SCAN DFPT Γ-point phonons, permittivity and Born charges with their ground state (14 atoms, 200 k-points, further k-points of its own for the field's response): 98 s on 16 vCPUs (AMD EPYC).", "pydefect, finite-size charge corrections, 16 runs: 2 to 3 s each on 4 vCPUs, summing to 33 s.", "Our DFT code, r²SCAN single point, 4 runs (1 k-point): from 23 s (84 atoms) to 2.2 min (85 atoms, spin-polarised, charged cell) on 4 vCPUs (Intel Xeon), summing to 5.8 min.", "Its runs, timed or not, include those on the perfect crystal, and any on an element, but not those behind its hull of competing phases."]}}